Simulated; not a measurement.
{"formula": "KTbS2", "space_group": "R-3m", "property": "point defect", "of": {"defect": "K vacancy"}, "method": {"name": "HSE06 supercell at one k-point, with the atoms held where r²SCAN+rVV10 left them after a search in PBEsol, and corrected for its size", "program": "VASP 6.6.1, with our DFT code for the band gap and the permittivities, and pydefect 0.10.1 for the correction", "known_error": "This sort of defect wasn't checked systematically, but donors' levels deeper than 0.1 eV were 0.3 eV from measured ones on average, and anion vacancies' 0.5 eV; it binds localised holes less deeply than our study in r²SCAN, by up to 2 eV in the widest gaps."}, "notes": ["Charges from +1 to −1 were calculated, in a supercell of 48 atoms whose images lie 11.1 Å apart. There, at one mean-value k-point, away from Γ, VASP relaxed eight defect structures with PBEsol, and then, with r²SCAN+rVV10, the best at each charge that the defect held. A relaxation stops, often at its first step in the second functional, once it is predicted to gain under 4 meV more in the first or 8 meV in the second, and that gain is counted. One that runs out of steps may have up to 50 meV left. The size correction (after Kumagai and Oba) uses a static permittivity of 7.0 to 13.4 by axis.", "Only the nearest neighbours are listed, so longer bonds may be left out.", "The remaining notes are on the crystal's structure and ground state.", "Tb is calculated as trivalent, with its 4f electrons held in the core, so their moment and levels are left out. Its PAW file is pslibrary's, regenerated with an added f projector that was set by agreement with VASP.", "The gap in r²SCAN+rVV10 is usually too narrow, but the 4f levels that are left out, above all Pr's and Tb's, can really lie inside a wide gap, and make the real one narrower still."], "caution": "Some of these results are doubtful; see the notes after them.", "values": {"host_band_gap_eV": 3.2, "stable_charges": [1, -1], "further_charges_may_be_stable": true, "transition_levels": [{"charges": "+1/-1", "above_valence_band_eV": 0.5, "below_conduction_band_eV": 2.7}]}, "structure": {"cell": {"a": 4.037, "c": 21.801}, "sites": [["K", "3a", 0, 0, 0], ["Tb", "3b", 0, 0, 0.5], ["S", "6c", 0, 0, 0.2351]], "relaxed_in": "r²SCAN+rVV10", "starting_structure": "a measured one from the Crystallography Open Database"}, "ground_state": {"method": "r²SCAN+rVV10", "program": "our DFT code", "energy_above_hull_meV_per_atom": 0, "magnetic_order_without_4f_moments": "none"}, "notes_on_the_results": {"notes": ["VASP then ran HSE06 on three of the defect's structures and on the perfect cell, with the atoms held. Those are the states that were stable in r²SCAN or might become so, and the hybrid hasn't tested any other charge. The valence-band top is the perfect cell's highest level, moved by r²SCAN's step from its k-point to the true top, and the gap of 3.2 eV is HSE06's by our DFT code. The 4f electrons of Tb are held in the core, so any band edge, level or trapping that they would bring is left out.", "As the Fermi level rises through the gap, the defect's charge goes from +1 to −1. (+1/−1) lies 0.50 eV above the valence-band top and 2.70 eV below the conduction-band bottom. It takes more than one electron at once (negative U), and there the charge 0 lies 0.40 eV higher by a hydrogen-like estimate.", "Counting from the valence-band top, the study from r²SCAN+rVV10's energies, in the same gap, has (+1/0) at 0.29 eV; (0/−1) at 0.37 eV. That study's energy at a charge of 0 isn't plain r²SCAN's, whose self-interaction tends to spread a carrier. The trapped hole's energy is taken from its orbital, as calculated in the same structure without that carrier.", "At a charge of −1, its 6 nearest S (at first 3.17 Å away) move about 0.05 Å outwards. At a charge of +1, one S atom nearby moves 1.1 Å towards the site, and then has 1 S at 2.11 Å, while one other S atom moves 1.1 Å towards the site.", "In HSE06 some of the charge is in a band at a charge of 0, so that state is left out.", "With self-interaction taken out, the study in r²SCAN traps a hole 0.37 eV from the valence-band top, at a charge of 0. Methods can differ by half an eV or more on such a carrier, even on one structure.", "The study in r²SCAN has these doubts, which the hybrid hasn't tested. With the Fermi level at the valence-band top, Tb on K's site and a distant vacancy of Tb together cost 0.8 eV less, so there this vacancy may turn into such a pair.", "A charge of 0 came out stable in r²SCAN, and here its energy is only an estimate, so the level that skips it may be false.", "HSE06 often makes so wide a gap too narrow, by a few tenths of an eV or, in the widest, by over 2 eV, so levels may lie further from one edge or both than is given, and one just inside the true gap may be missed."]}, "run_times": {"this_property": ["Our DFT code, r²SCAN single point, 2 runs (4 atoms): 6 s (108 k-points) and 8 s (400 k-points) on 4 vCPUs (AMD EPYC).", "Our DFT code, r²SCAN single point with band energies, 3 runs (4 atoms): from 5 s (108 k-points, bands at 8 k-points) to 7 s (196 k-points, bands at 4 k-points) on 4 vCPUs (AMD EPYC), summing to 19 s.", "Our DFT code, HSE06 single point (4 atoms, 108 k-points): 12 s on 16 vCPUs (AMD EPYC).", "Our DFT code, r²SCAN DFPT Γ-point phonons, permittivity and Born charges with their ground state (4 atoms, 108 k-points, 256-point k-mesh for the field's response in a reduced basis, 400-point k-mesh for the sum of the electric susceptibility): 2.7 min on 4 vCPUs (AMD EPYC).", "pydefect, finite-size charge corrections, 13 runs: 2 to 4 s each on 4 vCPUs, summing to 31 s.", "Its runs, timed or not, include those on the perfect crystal, and the semilocal search for the defect's structures."]}}